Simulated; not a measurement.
{"formula": "Zn7P10", "space_group": "Fdd2", "property": "doping limits", "method": {"name": "r²SCAN supercells of the charged native defects, at one k-point, corrected for their size, and set against HSE06's band edges", "program": "VASP 6.6.1, with our DFT code for the band edges and the permittivity, and pydefect 0.10.1 for the correction", "known_error": "Where two crystals' limits differed by 0.75 eV or more, the one with the lower value had reached the higher measured carrier density in 26 of 26 p-type pairs, mostly against three oxides, and 36 of 47 n-type ones, and in wide gaps the limits can be too hopeful by 0.7 eV or more."}, "notes": ["A limit is the Fermi level at which the first of these native defects costs nothing, and says nothing of whether a dopant dissolves or is shallow.", "The remaining notes are on the crystal's structure and ground state.", "The gap in r²SCAN is typically 20 to 30% too narrow, by our tests."], "caution": "Some of these results are doubtful; see the notes after them.", "values": {"host_band_gap_eV": 2.12, "p_type_limit_above_valence_band_eV": 0.48, "n_type_limit_below_conduction_band_eV": 0.33, "growth_for_these_limits": "the only one that competing phases leave"}, "structure": {"cell": {"a": 21.507, "b": 26.074, "c": 4.36}, "sites": [["Zn", "8a", 0, 0, 0], ["Zn", "16b", 0.0002, 0.2019, 0.4709], ["Zn", "16b", 0.1117, 0.2896, 0.6666], ["Zn", "16b", 0.1204, 0.4226, 0.2698], ["P", "16b", 0.036, 0.1376, 0.821], ["P", "16b", 0.0416, 0.0611, 0.6375], ["P", "16b", 0.0439, 0.4402, 0.8615], ["P", "16b", 0.0497, 0.3696, 0.5967], ["P", "16b", 0.0798, 0.2482, 0.2149]], "relaxed_in": "r²SCAN", "starting_structure": "a calculated one from the Materials Cloud three-dimensional crystals database, as copied in the data set Massive Atomic Diversity"}, "ground_state": {"method": "r²SCAN", "program": "our DFT code", "energy_above_hull_meV_per_atom": 71, "magnetic_order": "none"}, "notes_on_the_results": {"notes": ["The limits are from vacancies of Zn and P; interstitial Zn and P; the antisites Zn on P and P on Zn. Of the sites of Zn and P, only three each were calculated. Net charges are in brackets, with any spin. The elements' usual charges are no guide here, so each is taken with its electrons paired at growing charges of both signs, up to one that is too great for it, and beyond 4 only as far as its ions' full charges lead. Unpaired electrons are tried where one of those states has a level for them. A listed state needn't be the defect's stable one anywhere in the gap, and at a high charge may include carriers that the host traps beside it. A defect that rebuilds its bonds in a way that wasn't calculated may cost less, which would make a limit too hopeful. The supercell has 102 atoms, and its images lie 12.6 Å apart. There, at one mean-value k-point, away from Γ, VASP relaxed 154 defect structures with PBEsol, and then, with r²SCAN, each defect's best at each charge that it held. A relaxation stops, often at its first step in the second functional, once it is predicted to gain under 4 meV more in the first or 8 meV in the second, and that gain is counted. One that runs out of steps may have up to 50 meV left. The size correction (after Kumagai and Oba) uses a static permittivity of 18 to 20 by axis.", "Aligned by the mean electrostatic potential, HSE06's valence-band top lies 0.28 eV below r²SCAN's, and its conduction-band bottom 0.14 eV above r²SCAN's, whose gap is 1.69 eV with the supercell's settings. The chemical potentials are bounded by the crystal's competing phases, calculated in our DFT code with r²SCAN at 0 K. Any lower form of its own formula is ignored. These energies put the crystal 71 meV per atom above its competing phases of other formulas, so it is taken as level with them, which narrows the chemical potentials' range or fixes them. No growth is in equilibrium with so unstable a crystal. Its own atoms' chemical potentials are on average 0.07 eV higher than those that are used, and one element's may be many times that, which could shift a limit either way.", "p-type limit: 0.48 eV, counted from the valence-band top into the gap. With the Fermi level there, interstitial Zn (2+) costs nothing. This is with chemical potentials, counted from the elements at 0 K, of −0.19 eV for Zn and −0.40 eV for P, in equilibrium with solid ZnP₂ from the Materials Project and solid Zn₃P₂ from the Materials Project.", "In that growth, with the Fermi level at the valence-band top, the formation energies, in the order in which the donors would pin it, are −0.97 eV for interstitial Zn (2+), −0.59 eV for P on Zn (3+), −0.53 eV for the P vacancy (3+), 0.25 eV for Zn on P (3+), 0.26 eV for P on Zn (2+, spin 1/2), 0.70 eV for interstitial P (3+), 1.15 eV for interstitial P (4+, spin 1/2), 0.85 eV for Zn on P (2+, spin 1/2), 0.98 eV for interstitial P (2+, spin 1/2), 0.54 eV for Zn on P (+), 0.62 eV for the P vacancy (+), 0.76 eV for P on Zn (+), 0.94 eV for interstitial Zn (+, spin 1/2), 4.48 eV for the Zn vacancy (4+), 2.68 eV for the Zn vacancy (2+), 1.47 eV for interstitial P (+) and 2.08 eV for the Zn vacancy (+, spin 1/2). Where a defect costs more at a greater charge, by these energies it never takes that charge with the Fermi level in the gap. Interstitial Zn (2+) has 4 P at 2.37 to 2.64 Å and 2 Zn at 2.61 to 2.77 Å, and one Zn atom has moved 1.2 Å away from it.", "n-type limit: 0.33 eV, counted from the conduction-band bottom into the gap. With the Fermi level there, the Zn vacancy (2−) costs nothing. This is in the same growth.", "In that growth, with the Fermi level at the conduction-band bottom, the formation energies, in the order in which the acceptors would pin it, are −0.65 eV for the Zn vacancy (2−), −0.26 eV for Zn on P (3−), −0.23 eV for the P vacancy (3−), 0.09 eV for Zn on P (2−, spin 1/2), 0.48 eV for the P vacancy (2−, spin 1/2), 1.71 eV for P on Zn (5−), 0.39 eV for the P vacancy (−), 1.78 eV for P on Zn (4−, spin 1/2), 0.47 eV for Zn on P (−), 0.55 eV for the Zn vacancy (−, spin 1/2), 1.97 eV for P on Zn (3−), 1.95 eV for P on Zn (2−, spin 1/2), 1.78 eV for P on Zn (−) and 2.12 eV for interstitial P (−). Where a defect costs more at a greater charge, by these energies it never takes that charge with the Fermi level in the gap. Around the Zn vacancy (2−), its 4 nearest P (at first 2.35 to 2.71 Å away) move by up to 0.1 Å outwards and 0.1 Å inwards, and its nearest Zn (at first 2.76 Å away) moves about 0.3 Å inwards.", "The Zn vacancy (3+), interstitial Zn (4+), interstitial Zn (3+), Zn on P (5+) and Zn on P (4+) are left out, since each doesn't hold that charge here, and takes electrons from the valence band or from distant atoms. The Zn vacancy (4−), the Zn vacancy (3−), interstitial Zn (2−), interstitial Zn (−), interstitial P (3−) and interstitial P (2−) are left out, since each doesn't hold that charge here, and gives electrons to the conduction band or to distant atoms. Whether a defect holds a charge was tested only in PBEsol or r²SCAN, so a state that is left out might be held with the Fermi level between r²SCAN's band edge and HSE06's. A hole or an electron in a wide orbital that is made of a band's own states is taken to move with that band's edge from r²SCAN to HSE06. The formation energies above include that change, which is 0.57 eV for the Zn vacancy (2+), 1.70 eV for the Zn vacancy (4+), 0.28 eV for the Zn vacancy (+, spin 1/2), 0.14 eV for interstitial Zn (+, spin 1/2) and 0.28 eV for interstitial P (4+, spin 1/2)."]}, "run_times": {"this_property": ["Our DFT code, r²SCAN single point (34 atoms, 24 k-points): 27 s on 4 vCPUs (AMD EPYC).", "Our DFT code, HSE06 single point with band energies (34 atoms, 24 k-points, bands at 4 k-points): 5.6 min on 32 vCPUs (AMD EPYC).", "Our DFT code, r²SCAN single point with band energies (34 atoms, 40 k-points, bands at 4 k-points): 17 s on 16 vCPUs (AMD EPYC).", "Our DFT code, r²SCAN DFPT Γ-point phonons, permittivity and Born charges with their ground state (34 atoms, 36 k-points, 243-point k-mesh for the density and further k-points of its own for the field's response): 6.6 min on 16 vCPUs (AMD EPYC).", "pydefect, finite-size charge corrections, 185 runs: 2 to 3 s each on 4 vCPUs, summing to 7.6 min.", "Its runs, timed or not, include those on the perfect crystal, and any on an element, but not those behind its hull of competing phases."]}}